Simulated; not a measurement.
{"formula": "CdCN2", "space_group": "R-3m", "property": "orbital make-up of the electronic states", "method": {"name": "r²SCAN, with Löwdin's projections of the states", "program": "our DFT code", "known_error": "In our tests on 61 crystals, our DFT code and VASP agreed within 0.05 eV on a centre and 1 point on a share nine times in ten, but another choice of orbitals often changes a share by 10 to 60% of itself, and typically moves a centre by 0.1 eV, or by 0.3 for an early metal's d and 0.7 for a metal's p."}, "notes": ["Our DFT code projects the states on free atoms' orbitals, made orthogonal by Löwdin's method, and our own script averages over energy, so counts and shares are approximate.", "A shell's centre is the mean energy of the middle 80% of its filled states, over all its element's atoms, and its marks are the means around their 10% and 90% points. Its count includes its share of the bonds, so a formally empty shell has one too.", "What a shell has below the lowest energy that is counted, as in the 2s bands of N, O and F, is left out, so its count can be short.", "In our tests against measurement (in arXiv:1505.05245 and arXiv:2007.11150), r²SCAN put the d states of Zn and Cd 1.6 to 3.2 eV too high.", "Energies are from the valence-band top, and states are counted down to −12 eV, or −17 for Cd 4d. A shell may have gaps between its marks, so its centre is a mean and needn't be a level. Weight in a distant band can pull a mark far out, and the centre too.", "The shares of the highest filled and the lowest empty state are means over any states that are degenerate with them. Those within 0.3 eV can differ, since a flatter band nearby can outweigh that state.", "The remaining notes are on the crystal's structure and ground state.", "The gap in r²SCAN is typically 20 to 30% too narrow, by our tests."], "caution": "Some of these results are doubtful; see the notes after them.", "structure": {"cell": {"a": 3.547, "c": 14.548}, "sites": [["Cd", "3a", 0, 0, 0], ["C", "3b", 0, 0, 0.5], ["N", "6c", 0, 0, 0.4156]], "relaxed_in": "r²SCAN", "starting_structure": "a measured one from the Crystallography Open Database"}, "values": {"filled_shells": {"Cd 4d": {"electrons_per_atom": 9.9, "centre_eV": -7.5, "lower_mark_eV": -8.3, "upper_mark_eV": -5.6}, "C 2p": {"electrons_per_atom": 1.9, "centre_eV": -5.11, "lower_mark_eV": -7.0, "upper_mark_eV": -3.9}, "N 2p": {"electrons_per_atom": 4.1, "centre_eV": -3.88, "lower_mark_eV": -7.8, "upper_mark_eV": -0.6}}, "shares_within_0.3_eV_of_the_valence_band_top_percent": {"N 2p": 91, "Cd 4d": 7, "the rest": 2}, "shares_within_0.3_eV_of_the_conduction_band_bottom_percent": {"C 2p": 23, "N 2p": 8, "the rest": 69}, "shares_of_the_highest_filled_state_percent": {"N 2p": 92, "Cd 4d": 7, "the rest": 1}, "shares_of_the_lowest_empty_state_percent": {"N 2p": 2, "the rest": 98}}, "ground_state": {"method": "r²SCAN", "program": "our DFT code", "energy_above_hull_meV_per_atom": 0, "magnetic_order": "none"}, "notes_on_the_results": {"notes": ["The rest of the states lies in shells that aren't named, such as most elements' outer s, or in no orbital, as between the atoms. At the conduction-band bottom it is so large that the named shells are a poor description. Most metals' empty p shells aren't projected on, so their neighbours' counts and shares take in part of that weight."]}, "run_times": {"this_property": ["Our DFT code, r²SCAN single point with density of states (4 atoms, 8×8×8 k-mesh, 18×18×18 k-mesh for the density of states): 13 s on 4 vCPUs (Intel Xeon)."]}}